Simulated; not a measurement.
{"formula": "Sr2Mn3O8", "space_group": "C2/m", "property": "electronic permittivity and Born charges", "method": {"name": "HSE06 perturbation theory, with the ions held, on the structure from r²SCAN+U (U = 1.7 eV on Mn), in its magnetic order and averaged over that order's domains", "program": "dft", "known_error": "In our tests of HSE06 on 15 magnetic insulators, beside four in which it gave no value or didn't finish, the electronic permittivity was typically 6% from the measured one, and no crystal's mean error was much over 10%, except in two compounds of Eu, whose values were 20 and 51% too high."}, "notes": ["The indices and the reflectance, at normal incidence, hold well below the gap and above the vibrations, and the polarisability is by Clausius and Mossotti's relation. A single permittivity is a mean over directions, and the single index and the reflectance follow from the mean electronic permittivity. The principal indices are listed lowest first, and the birefringence is their spread.", "Tensors have x along a and y in the plane of a and b, and a Born tensor is that of the atom at its site's listed position, with a row for each direction of the field. An element's sites are numbered in the structure's order.", "The structure's stability wasn't tested in HSE06.", "The remaining notes are on the crystal's structure and ground state.", "In our tests on oxides, the gap in r²SCAN with a U missed measured ones by 0.5 eV on average, and was about as often too wide as too narrow.", "r²SCAN+U can choose the wrong magnetic order, or give one to a crystal that really has none."], "structure": {"cell": {"a": 11.607, "b": 5.912, "c": 5.023, "beta": 109.32}, "sites": [["Sr", "4i", 0.2769, 0, 0.8282], ["Mn", "2a", 0, 0, 0], ["Mn", "4h", 0, 0.2578, 0.5], ["O", "4i", 0.0915, 0, 0.3971], ["O", "4i", 0.4006, 0, 0.5274], ["O", "8j", 0.0928, 0.2198, 0.8845]], "relaxed_in": "r²SCAN+U (U = 1.7 eV on Mn)", "starting_structure": "a calculated one from the Alexandria database"}, "values": {"electronic_permittivity": 4.83, "refractive_index": 2.2, "principal_refractive_indices": [1.898, 2.318, 2.348], "birefringence": 0.45, "reflectance_below_the_gap": 0.14, "electronic_polarisability_Å3_per_formula_unit": 21.8, "electronic_permittivity_tensor": [[3.76, 0, -0.5], [0, 5.51, 0], [-0.5, 0, 5.22]], "born_charges_e": [{"site": "Sr", "mean": 2.72, "tensor": [[3.47, 0, 0.46], [0, 2.24, 0], [0.59, 0, 2.43]]}, {"site": "Mn1", "mean": 4.09, "tensor": [[3.1, 0, -1.92], [0, 3.74, 0], [-3.1, 0, 5.44]]}, {"site": "Mn2", "mean": 4.04, "tensor": [[1.57, 0, -0.55], [0, 5.91, 0], [0.01, 0, 4.63]]}, {"site": "O1", "mean": -2.28, "tensor": [[-1.35, 0, 0.29], [0, -2.79, 0], [0.15, 0, -2.69]]}, {"site": "O2", "mean": -2.09, "tensor": [[-1.73, 0, 0.45], [0, -3.48, 0], [0.37, 0, -1.07]]}, {"site": "O3", "mean": -2.21, "tensor": [[-1.76, -0.65, 0.15], [-0.73, -1.87, 0.43], [0.21, 0.6, -3.01]]}]}, "ground_state": {"method": "r²SCAN+U", "program": "dft", "energy_above_hull_meV_per_atom": 17, "magnetic_order": "antiferromagnetic"}, "run_times": {"this_property": ["HSE06 single point (26 atoms, 16 k-points, spin-polarised): 33 s on 16 vCPUs (AMD EPYC).", "HSE06 DFPT permittivity and Born charges with their ground state (26 atoms, 16 k-points, further k-points of its own for the field's response, spin-polarised): 8.7 min on 32 vCPUs (AMD EPYC).", "Together these used 4.8 vCPU-hours."]}}